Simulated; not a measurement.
{"material": "Hg₀.₁₂₅Zn₀.₈₇₅S₀.₆₈₇₅Te₀.₃₁₂₅/In₀.₆₂₅Ga₀.₃₇₅P on Ge(110)", "family": "junctions between semiconductors of different families", "design": {"substrate": "Ge", "face": "110", "first": "Hg0.125Zn0.875S0.6875Te0.3125", "second": "In0.625Ga0.375P"}, "junction": "Hg₀.₁₂₅Zn₀.₈₇₅S₀.₆₈₇₅Te₀.₃₁₂₅/In₀.₆₂₅Ga₀.₃₇₅P on Ge(110)", "substrate": "Ge", "face": "110", "method": "VASP. Each layer is strained to the substrate's lattice and relaxed in r²SCAN+rVV10. Its band edges are HSE06's, plus the shift that spin–orbit coupling gives the valence edge in r²SCAN. A superlattice of the two, relaxed in r²SCAN, lines them up. An alloy's conduction edge is the centre of its lowest unfolded valley. Its valence edge comes from the centre of its cell's three top levels, split again by the standard three-band formula, with its parents' calculated splitting under this strain and the cell's own strength of spin–orbit coupling.", "check_against_measurements": {"summary": "Against 14 measured junctions between families, the barrier for holes missed by 0.38 eV on average and by up to 0.75. Ten have germanium or its tin alloy as one side, six of them from one laboratory, and all ten steps came out too large in size. Only two join a III–V to a II–VI, and both came out about 0.2 eV too small. The other two, with silicon and copper chloride, came out 0.6 eV too small, and silicon-rich layers were left out of these rules after that was seen. Ten were measured on (001), where the offset depends on the interface's make-up, and all were calculated on (110). Barriers for electrons missed by 0.34 on average, their changes were no better than predicting none, and the gaps weren't scored.", "properties": {"barrier for holes": {"bar": "missed, with values 0.38 eV off on average against a bar of 0.34, though its error in a change is 0.17 where predicting no change has 0.49", "least_change_taken_as_resolved": "0.65 eV"}}, "failed": {"barrier for electrons": "an error in a change of 0.34 eV, against a bar of 0.17 and 0.33 for predicting no change"}}, "limits": "The atoms are at rest and the interfaces abrupt. Each layer is taken as coherent and uniform, whether or not it could be grown so. This method's gaps are mostly too small, by up to about 0.3 eV in cubic III–V compounds, 0.5 in cubic II–VI ones and 0.9 in ZnO, so it can close a narrow gap that is really open. Real interfaces between families mix and dope each other, which is left out. Against the centre of the top levels in cells of 256 atoms, in r²SCAN without spin–orbit coupling, an alloy's valence edge was mostly within 0.04 eV, but up to 0.12 too low in alloys of very unlike anions, whose highest, partly localised level lay up to 0.18 above it. The small cell also mixes the valleys, so the conduction edge can lie 0.3 eV above the cell's lowest level, and is then uncertain by about 0.1.", "definition": "A barrier is the step in energy that a carrier meets in passing from the first layer into the second, as the mean of the superlattice's two interfaces. For electrons it is the second layer's conduction edge less the first's, and for holes the first layer's valence edge less the second's.", "barriers_eV": {"HSE06": {"electrons": 0.101, "holes": -0.253}, "HSE06 with spin–orbit coupling": {"electrons": 0.101, "holes": -0.117}}, "alignment_as_calculated": "of type II, with electrons in the first layer and holes in the second, whose edges lie 1.66 eV apart, though its smaller barrier is near enough to zero for the method's error to change the type", "first_layer": {"material": "Hg0.125Zn0.875S0.6875Te0.3125", "cell": "one special quasirandom structure of 32 atoms", "unstrained_a_by_Vegards_law_A": 5.659, "mean_strain_in_plane_percent": -0.16, "strain_along_growth_axis_percent": 0.2, "mean_tensile_stress_in_plane_GPa": -0.0, "mean_bond_lengths_A": {"Hg–S": 2.555, "Hg–Te": 2.724, "Zn–S": 2.365, "Zn–Te": 2.591}, "band_gap_eV": {"HSE06": 1.93, "HSE06 with spin–orbit coupling": 1.778}, "HSE06_valleys_above_conduction_edge_eV": {"Γ": [0.0], "L": [1.18, 1.26, 1.12, 1.15], "X": [1.49, 1.45, 1.36], "Δ": [1.58, 1.54, 1.45]}, "splitting_of_top_two_valence_bands_from_its_parents_under_this_strain_eV": 0.01, "small_cells_own_highest_level_above_the_valence_edge_eV": 0.118, "structure_before_relaxing": {"cell_A": [[7.99, 0.0, 0.0], [0.0, 11.3, 0.0], [0.0, 0.0, 8.011]], "symbols": ["Hg", "S", "Zn", "Te", "Zn", "S", "Zn", "S", "Zn", "Te", "Zn", "S", "Zn", "Te", "Zn", "S", "Zn", "S", "Zn", "S", "Zn", "S", "Zn", "S", "Zn", "Te", "Zn", "Te", "Zn", "S", "Hg", "S"], "positions_A": [[0.0, 0.0, 1.001], [0.0, 1.412, 3.004], [1.998, 2.825, 3.004], [1.998, 4.238, 1.001], [0.0, 0.0, 5.007], [0.0, 1.412, 7.009], [1.998, 2.825, 7.009], [1.998, 4.238, 5.007], [0.0, 5.65, 1.001], [0.0, 7.062, 3.004], [1.998, 8.475, 3.004], [1.998, 9.888, 1.001], [0.0, 5.65, 5.007], [0.0, 7.062, 7.009], [1.998, 8.475, 7.009], [1.998, 9.888, 5.007], [3.995, 0.0, 1.001], [3.995, 1.412, 3.004], [5.993, 2.825, 3.004], [5.993, 4.238, 1.001], [3.995, 0.0, 5.007], [3.995, 1.412, 7.009], [5.993, 2.825, 7.009], [5.993, 4.238, 5.007], [3.995, 5.65, 1.001], [3.995, 7.062, 3.004], [5.993, 8.475, 3.004], [5.993, 9.888, 1.001], [3.995, 5.65, 5.007], [3.995, 7.062, 7.009], [5.993, 8.475, 7.009], [5.993, 9.888, 5.007]]}, "structure_after_relaxing": {"cell_A": [[7.99, 0.0, 0.0], [0.0, 11.3, 0.0], [0.0, 0.0, 8.019]], "symbols": ["Hg", "S", "Zn", "Te", "Zn", "S", "Zn", "S", "Zn", "Te", "Zn", "S", "Zn", "Te", "Zn", "S", "Zn", "S", "Zn", "S", "Zn", "S", "Zn", "S", "Zn", "Te", "Zn", "Te", "Zn", "S", "Hg", "S"], "positions_A": [[0.154, 0.207, 0.982], [-0.005, 1.543, 3.175], [2.026, 2.711, 3.183], [2.003, 4.09, 1.004], [0.023, 0.063, 5.007], [-0.006, 1.528, 6.826], [2.018, 2.693, 6.847], [2.041, 4.109, 5.021], [-0.201, 5.456, 1.053], [0.016, 7.067, 3.067], [2.039, 8.738, 3.004], [2.168, 9.925, 0.956], [0.024, 5.309, 4.996], [0.131, 6.941, 6.991], [2.167, 8.594, 6.986], [2.023, 10.014, 5.03], [3.85, 0.266, 1.001], [3.975, 1.435, 3.058], [5.941, 2.791, 3.044], [5.933, 4.059, 0.979], [3.974, 0.08, 5.003], [3.989, 1.424, 6.957], [5.966, 2.771, 6.966], [5.949, 4.127, 5.024], [4.128, 5.6, 0.874], [4.001, 7.031, 3.058], [5.986, 8.636, 3.255], [5.881, 10.007, 1.08], [3.967, 5.457, 5.124], [3.865, 6.905, 6.963], [5.876, 8.452, 6.836], [5.982, 10.172, 4.953]]}}, "second_layer": {"material": "In0.625Ga0.375P", "cell": "one special quasirandom structure of 32 atoms", "unstrained_a_by_Vegards_law_A": 5.716, "mean_strain_in_plane_percent": -1.15, "strain_along_growth_axis_percent": 0.78, "mean_tensile_stress_in_plane_GPa": -1.8, "mean_bond_lengths_A": {"Ga–P": 2.373, "In–P": 2.52}, "band_gap_eV": {"HSE06": 1.778, "HSE06 with spin–orbit coupling": 1.761}, "HSE06_valleys_above_conduction_edge_eV": {"Γ": [0.0], "X": [0.48, 0.48, 0.28], "Δ": [0.52, 0.52, 0.31], "L": [0.52, 0.51, 0.34, 0.34]}, "splitting_of_top_two_valence_bands_from_its_parents_under_this_strain_eV": 0.051, "small_cells_own_highest_level_above_the_valence_edge_eV": 0.019, "structure_before_relaxing": {"cell_A": [[7.99, 0.0, 0.0], [0.0, 11.3, 0.0], [0.0, 0.0, 8.14]], "symbols": ["In", "P", "In", "P", "In", "P", "In", "P", "In", "P", "In", "P", "Ga", "P", "Ga", "P", "In", "P", "In", "P", "Ga", "P", "In", "P", "Ga", "P", "In", "P", "Ga", "P", "Ga", "P"], "positions_A": [[0.0, 0.0, 1.018], [0.0, 1.412, 3.053], [1.998, 2.825, 3.053], [1.998, 4.238, 1.018], [0.0, 0.0, 5.088], [0.0, 1.412, 7.123], [1.998, 2.825, 7.123], [1.998, 4.238, 5.088], [0.0, 5.65, 1.018], [0.0, 7.062, 3.053], [1.998, 8.475, 3.053], [1.998, 9.888, 1.018], [0.0, 5.65, 5.088], [0.0, 7.062, 7.123], [1.998, 8.475, 7.123], [1.998, 9.888, 5.088], [3.995, 0.0, 1.018], [3.995, 1.412, 3.053], [5.993, 2.825, 3.053], [5.993, 4.238, 1.018], [3.995, 0.0, 5.088], [3.995, 1.412, 7.123], [5.993, 2.825, 7.123], [5.993, 4.238, 5.088], [3.995, 5.65, 1.018], [3.995, 7.062, 3.053], [5.993, 8.475, 3.053], [5.993, 9.888, 1.018], [3.995, 5.65, 5.088], [3.995, 7.062, 7.123], [5.993, 8.475, 7.123], [5.993, 9.888, 5.088]]}, "structure_after_relaxing": {"cell_A": [[7.99, 0.0, 0.0], [0.0, 11.3, 0.0], [0.0, 0.0, 8.147]], "symbols": ["In", "P", "In", "P", "In", "P", "In", "P", "In", "P", "In", "P", "Ga", "P", "Ga", "P", "In", "P", "In", "P", "Ga", "P", "In", "P", "Ga", "P", "In", "P", "Ga", "P", "Ga", "P"], "positions_A": [[-0.0, -0.048, 0.981], [-0.0, 1.399, 3.053], [2.037, 2.881, 3.098], [2.106, 4.318, 1.013], [-0.0, -0.043, 5.127], [0.0, 1.462, 7.13], [2.038, 2.897, 7.093], [1.997, 4.434, 5.105], [0.0, 5.719, 0.98], [0.0, 6.999, 3.161], [2.036, 8.441, 3.088], [1.997, 9.732, 0.913], [0.0, 5.727, 5.124], [-0.0, 7.161, 7.014], [2.033, 8.427, 7.09], [2.103, 9.848, 5.193], [3.995, -0.048, 0.988], [3.995, 1.277, 3.174], [5.953, 2.881, 3.098], [5.884, 4.318, 1.013], [3.995, -0.058, 5.136], [3.995, 1.339, 7.019], [5.952, 2.897, 7.093], [5.994, 4.434, 5.105], [3.995, 5.701, 0.984], [3.995, 6.89, 3.048], [5.954, 8.441, 3.088], [5.993, 9.732, 0.913], [3.995, 5.715, 5.116], [3.995, 7.051, 7.122], [5.957, 8.427, 7.09], [5.887, 9.848, 5.193]]}}, "superlattice_before_relaxing": {"cell_A": [[7.99, 0.0, 0.0], [0.0, 11.3, 0.0], [0.0, 0.0, 32.331]], "symbols": ["Hg", "S", "Zn", "Te", "Zn", "S", "Zn", "S", "Zn", "Te", "Zn", "S", "Zn", "Te", "Zn", "S", "Zn", "S", "Zn", "S", "Zn", "S", "Zn", "S", "Zn", "Te", "Zn", "Te", "Zn", "S", "Hg", "S", "Hg", "S", "Zn", "Te", "Zn", "S", "Zn", "S", "Zn", "Te", "Zn", "S", "Zn", "Te", "Zn", "S", "Zn", "S", "Zn", "S", "Zn", "S", "Zn", "S", "Zn", "Te", "Zn", "Te", "Zn", "S", "Hg", "S", "In", "P", "In", "P", "In", "P", "In", "P", "In", "P", "In", "P", "Ga", "P", "Ga", "P", "In", "P", "In", "P", "Ga", "P", "In", "P", "Ga", "P", "In", "P", "Ga", "P", "Ga", "P", "In", "P", "In", "P", "In", "P", "In", "P", "In", "P", "In", "P", "Ga", "P", "Ga", "P", "In", "P", "In", "P", "Ga", "P", "In", "P", "Ga", "P", "In", "P", "Ga", "P", "Ga", "P"], "positions_A": [[0.154, 0.207, 0.982], [7.985, 1.543, 3.175], [2.026, 2.711, 3.183], [2.003, 4.09, 1.004], [0.023, 0.063, 5.007], [7.984, 1.528, 6.826], [2.018, 2.693, 6.847], [2.041, 4.109, 5.021], [7.789, 5.456, 1.053], [0.016, 7.067, 3.067], [2.039, 8.738, 3.004], [2.168, 9.925, 0.956], [0.024, 5.309, 4.996], [0.131, 6.941, 6.991], [2.167, 8.594, 6.986], [2.023, 10.014, 5.03], [3.85, 0.266, 1.001], [3.975, 1.435, 3.058], [5.941, 2.791, 3.044], [5.933, 4.059, 0.979], [3.974, 0.08, 5.003], [3.989, 1.424, 6.957], [5.966, 2.771, 6.966], [5.949, 4.127, 5.024], [4.128, 5.6, 0.874], [4.001, 7.031, 3.058], [5.986, 8.636, 3.255], [5.881, 10.007, 1.08], [3.967, 5.457, 5.124], [3.865, 6.905, 6.963], [5.876, 8.452, 6.836], [5.982, 10.172, 4.953], [0.154, 0.207, 9.001], [7.985, 1.543, 11.194], [2.026, 2.711, 11.202], [2.003, 4.09, 9.023], [0.023, 0.063, 13.026], [7.984, 1.528, 14.844], [2.018, 2.693, 14.865], [2.041, 4.109, 13.039], [7.789, 5.456, 9.072], [0.016, 7.067, 11.086], [2.039, 8.738, 11.023], [2.168, 9.925, 8.974], [0.024, 5.309, 13.015], [0.131, 6.941, 15.009], [2.167, 8.594, 15.005], [2.023, 10.014, 13.049], [3.85, 0.266, 9.019], [3.975, 1.435, 11.077], [5.941, 2.791, 11.063], [5.933, 4.059, 8.998], [3.974, 0.08, 13.021], [3.989, 1.424, 14.976], [5.966, 2.771, 14.985], [5.949, 4.127, 13.043], [4.128, 5.6, 8.893], [4.001, 7.031, 11.077], [5.986, 8.636, 11.274], [5.881, 10.007, 9.098], [3.967, 5.457, 13.143], [3.865, 6.905, 14.982], [5.876, 8.452, 14.855], [5.982, 10.172, 12.972], [7.99, 11.252, 17.019], [7.99, 1.399, 19.09], [2.037, 2.881, 19.136], [2.106, 4.318, 17.051], [7.99, 11.257, 21.165], [0.0, 1.462, 23.168], [2.038, 2.897, 23.131], [1.997, 4.434, 21.143], [0.0, 5.719, 17.017], [0.0, 6.999, 19.199], [2.036, 8.441, 19.126], [1.997, 9.732, 16.951], [0.0, 5.727, 21.161], [0.0, 7.161, 23.052], [2.033, 8.427, 23.128], [2.103, 9.848, 21.231], [3.995, 11.252, 17.025], [3.995, 1.277, 19.211], [5.953, 2.881, 19.136], [5.884, 4.318, 17.051], [3.995, 11.242, 21.173], [3.995, 1.339, 23.057], [5.952, 2.897, 23.131], [5.994, 4.434, 21.143], [3.995, 5.701, 17.022], [3.995, 6.89, 19.086], [5.954, 8.441, 19.126], [5.993, 9.732, 16.951], [3.995, 5.715, 21.154], [3.995, 7.051, 23.16], [5.957, 8.427, 23.128], [5.887, 9.848, 21.231], [7.99, 11.252, 25.166], [7.99, 1.399, 27.237], [2.037, 2.881, 27.282], [2.106, 4.318, 25.198], [7.99, 11.257, 29.311], [0.0, 1.462, 31.314], [2.038, 2.897, 31.277], [1.997, 4.434, 29.289], [0.0, 5.719, 25.164], [0.0, 6.999, 27.345], [2.036, 8.441, 27.272], [1.997, 9.732, 25.098], [0.0, 5.727, 29.308], [0.0, 7.161, 31.198], [2.033, 8.427, 31.274], [2.103, 9.848, 29.378], [3.995, 11.252, 25.172], [3.995, 1.277, 27.358], [5.953, 2.881, 27.282], [5.884, 4.318, 25.198], [3.995, 11.242, 29.32], [3.995, 1.339, 31.203], [5.952, 2.897, 31.277], [5.994, 4.434, 29.289], [3.995, 5.701, 25.169], [3.995, 6.89, 27.232], [5.954, 8.441, 27.272], [5.993, 9.732, 25.098], [3.995, 5.715, 29.3], [3.995, 7.051, 31.306], [5.957, 8.427, 31.274], [5.887, 9.848, 29.378]]}, "superlattice_after_relaxing": {"cell_A": [[7.99, 0.0, 0.0], [0.0, 11.3, 0.0], [0.0, 0.0, 32.331]], "symbols": ["Hg", "S", "Zn", "Te", "Zn", "S", "Zn", "S", "Zn", "Te", "Zn", "S", "Zn", "Te", "Zn", "S", "Zn", "S", "Zn", "S", "Zn", "S", "Zn", "S", "Zn", "Te", "Zn", "Te", "Zn", "S", "Hg", "S", "Hg", "S", "Zn", "Te", "Zn", "S", "Zn", "S", "Zn", "Te", "Zn", "S", "Zn", "Te", "Zn", "S", "Zn", "S", "Zn", "S", "Zn", "S", "Zn", "S", "Zn", "Te", "Zn", "Te", "Zn", "S", "Hg", "S", "In", "P", "In", "P", "In", "P", "In", "P", "In", "P", "In", "P", "Ga", "P", "Ga", "P", "In", "P", "In", "P", "Ga", "P", "In", "P", "Ga", "P", "In", "P", "Ga", "P", "Ga", "P", "In", "P", "In", "P", "In", "P", "In", "P", "In", "P", "In", "P", "Ga", "P", "Ga", "P", "In", "P", "In", "P", "Ga", "P", "In", "P", "Ga", "P", "In", "P", "Ga", "P", "Ga", "P"], "positions_A": [[0.132, 0.211, 0.921], [7.989, 1.491, 3.179], [2.027, 2.662, 3.161], [1.995, 4.297, 1.118], [0.027, 0.054, 5.035], [7.985, 1.49, 6.87], [2.019, 2.656, 6.88], [2.049, 4.043, 5.03], [7.803, 5.743, 0.789], [0.016, 7.029, 3.046], [2.028, 8.673, 3.091], [2.101, 9.79, 1.01], [0.026, 5.244, 4.947], [0.144, 6.9, 6.938], [2.177, 8.558, 6.989], [2.025, 10.004, 5.058], [3.843, 0.1, 0.986], [3.988, 1.382, 3.009], [5.963, 2.767, 3.084], [5.982, 4.244, 1.134], [3.972, 0.069, 4.989], [3.994, 1.386, 6.964], [5.969, 2.726, 7.001], [5.948, 4.077, 5.061], [4.164, 5.748, 0.847], [4.014, 7.024, 3.14], [6.012, 8.605, 3.274], [5.919, 9.829, 0.995], [3.966, 5.407, 5.163], [3.881, 6.875, 6.994], [5.901, 8.433, 6.828], [5.987, 10.164, 4.944], [0.124, 0.134, 9.027], [7.985, 1.509, 11.21], [2.027, 2.672, 11.237], [2.005, 4.061, 9.053], [0.019, 0.037, 13.031], [7.994, 1.473, 14.924], [2.019, 2.769, 15.053], [2.031, 4.047, 13.101], [7.793, 5.429, 9.027], [0.017, 7.025, 11.055], [2.044, 8.691, 10.991], [2.165, 9.885, 8.962], [0.015, 5.237, 12.962], [0.093, 6.985, 14.869], [2.173, 8.559, 14.89], [2.03, 9.998, 12.969], [3.851, 0.216, 9.008], [3.98, 1.407, 11.047], [5.947, 2.757, 11.036], [5.934, 4.038, 8.997], [3.986, 0.044, 12.966], [3.991, 1.426, 14.909], [5.967, 2.782, 14.984], [5.952, 4.069, 12.999], [4.126, 5.577, 8.926], [4.001, 6.983, 11.137], [5.99, 8.588, 11.349], [5.862, 9.931, 9.138], [3.97, 5.392, 13.197], [3.873, 6.855, 15.05], [5.836, 8.552, 15.146], [5.984, 10.118, 13.046], [8.043, 11.33, 17.009], [7.996, 1.456, 19.083], [2.033, 2.931, 19.168], [2.106, 4.122, 16.955], [7.987, 11.26, 21.124], [-0.003, 1.488, 23.116], [2.035, 2.925, 23.097], [1.989, 4.502, 21.141], [0.002, 5.482, 17.193], [0.0, 7.019, 19.189], [2.041, 8.478, 19.024], [2.036, 9.817, 16.858], [-0.006, 5.792, 21.181], [-0.007, 7.197, 23.08], [2.03, 8.46, 23.128], [2.099, 9.839, 21.191], [3.941, 11.405, 17.106], [3.979, 1.355, 19.3], [5.943, 2.92, 19.101], [5.866, 4.158, 16.89], [3.989, 11.241, 21.198], [3.991, 1.362, 23.067], [5.949, 2.93, 23.11], [5.995, 4.479, 21.116], [3.967, 5.537, 17.044], [3.987, 6.882, 19.016], [5.94, 8.459, 19.124], [5.963, 9.972, 17.118], [3.995, 5.763, 21.128], [3.995, 7.086, 23.142], [5.952, 8.461, 23.14], [5.883, 9.851, 21.238], [7.993, 11.303, 25.134], [7.99, 1.433, 27.215], [2.037, 2.911, 27.243], [2.107, 4.342, 25.164], [7.985, 11.28, 29.288], [0.006, 1.547, 31.225], [2.077, 2.875, 31.09], [2.009, 4.502, 29.212], [-0.002, 5.735, 25.174], [-0.004, 7.032, 27.344], [2.03, 8.484, 27.297], [1.996, 9.772, 25.105], [0.004, 5.777, 29.318], [-0.002, 7.134, 31.253], [2.042, 8.429, 31.333], [2.097, 9.875, 29.439], [3.989, 11.301, 25.203], [3.991, 1.308, 27.402], [5.951, 2.917, 27.316], [5.88, 4.333, 25.202], [3.997, 11.279, 29.384], [3.986, 1.308, 31.321], [5.919, 2.9, 31.306], [5.982, 4.481, 29.335], [3.994, 5.727, 25.138], [3.997, 6.941, 27.178], [5.959, 8.482, 27.224], [5.992, 9.791, 25.079], [3.995, 5.783, 29.239], [4.014, 7.069, 31.242], [5.974, 8.385, 31.124], [5.889, 9.884, 29.321]]}, "run_times": ["r²SCAN+rVV10 relaxation of a strained layer in VASP, 2 runs (32 atoms): 1,441 to 3,996 s each on 16 vCPUs (AMD EPYC).", "r²SCAN and HSE06 levels of a strained layer in VASP, 2 runs (32 atoms): 1,908 to 2,169 s each on 16 vCPUs (Intel Xeon).", "r²SCAN levels of a strained layer, without and with spin–orbit coupling, in VASP, 2 runs (32 atoms): 459 to 532 s each on 16 vCPUs (AMD EPYC).", "r²SCAN relaxation of the superlattice in VASP, 2 runs (128 atoms): 1,832 to 4,511 s each on 60 vCPUs (AMD EPYC)."]}